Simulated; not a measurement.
{"formula": "MgB2C2", "space_group": "Cmce", "property": "core-level shift in X-ray photoemission", "of": {"line": "Mg 2p", "reference": "magnesium, in space group 194"}, "method": {"name": "r²SCAN without spin–orbit coupling, with a core electron taken out of one atom in a supercell of 80 atoms, and the valence electrons relaxed (ΔSCF). Our own script subtracts the reference crystal's result", "program": "VASP 6.6.1, with our DFT code and pydefect 0.10.1 for a charged supercell's images", "known_error": "In our tests on 31 lines of mostly covalent crystals with a gap and no oxygen or halogen, it missed the measured shifts by 0.3 eV on average, usually too high, and by about 0.9 in diamond, AlN and ZnS, while in ionic oxides most shifts were about 1 eV too high."}, "notes": ["The hole leaves the supercell charged. The screening part includes a correction of +0.28 eV for its periodic images, with the electrons' permittivity of 5.7 to 9.8 that our DFT code gives in r²SCAN.", "Counted from the valence band's top, as the known error's measurements of such crystals are too, a shift tells as much of that top as of the atom's charge. Counted from the Fermi level, as most spectra are, the line would lie higher by up to that top's real distance from the conduction band. The top is r²SCAN's, whose error differs between kinds of state, so a small shift between two crystals with unlike tops may be the functional's.", "The sites of Mg are numbered as the structure lists them, and a value without a site is the mean over its atoms.", "A positive shift is a higher binding energy than the reference's. The initial-state part is from the level's depth in the ground state, and the screening part is positive where the hole is screened less well than in the reference. Satellites, vibrations and surfaces are left out.", "The level's depth is from the crystal's own cell, and the screening part from two runs of the supercell with the same settings, with the hole and without. There the hole's atom is a species of its own, and the others may have softer PAW files.", "The reference was calculated at its measured structure.", "The remaining notes are on the crystal's structure and ground state.", "The gap in r²SCAN is typically 20 to 30% too narrow, by our tests."], "values": {"binding_energy_from_the_valence_band_top_eV": 50.15, "binding_energy_shift_eV": 0.65, "initial_state_part_eV": -0.54, "screening_part_eV": 1.19, "binding_energy_from_the_valence_band_top_by_site_eV": {"Mg1": 49.87, "Mg2": 50.43}, "binding_energy_shift_by_site_eV": {"Mg1": 0.37, "Mg2": 0.93}, "initial_state_part_by_site_eV": {"Mg1": -0.81, "Mg2": -0.26}, "screening_part_by_site_eV": {"Mg1": 1.18, "Mg2": 1.19}, "counted_from": "the valence band's top", "reference_counted_from": "the Fermi level"}, "structure": {"cell": {"a": 10.881, "b": 9.429, "c": 7.413}, "sites": [["Mg", "8d", 0.1523, 0, 0], ["Mg", "8f", 0, 0.221, 0.4893], ["B", "8e", 0.25, 0.0941, 0.25], ["B", "8f", 0, 0.0883, 0.2242], ["B", "16g", 0.1278, 0.1592, 0.7448], ["C", "8e", 0.25, 0.4267, 0.25], ["C", "8f", 0, 0.0795, 0.7696], ["C", "16g", 0.1245, 0.1746, 0.2238]], "relaxed_in": "r²SCAN", "starting_structure": "a calculated one from the Materials Project"}, "ground_state": {"method": "r²SCAN", "program": "our DFT code", "energy_above_hull_meV_per_atom": 0, "magnetic_order": "none"}, "run_times": {"this_property": ["Our DFT code, r²SCAN DFPT permittivity and Born charges with their ground state (40 atoms, 48 k-points, further k-points of its own for the field's response): 88 s on 16 vCPUs (AMD EPYC).", "pydefect, image-charge correction: 2 s on 4 vCPUs (AMD EPYC).", "Its runs, timed or not, include those on its reference."]}}